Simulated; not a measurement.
{"formula": "Sr2GaO3Cl", "space_group": "P4/nmm", "property": "orbital make-up of the electronic states", "method": {"name": "r²SCAN, with Löwdin's projections of the states", "program": "our DFT code", "known_error": "In our tests on 61 crystals, our DFT code and VASP agreed within 0.05 eV on a centre and 1 point on a share nine times in ten, but another choice of orbitals often changes a share by 10 to 60% of itself, and typically moves a centre by 0.1 eV, or by 0.3 for an early metal's d and 0.7 for a metal's p."}, "notes": ["Our DFT code projects the states on free atoms' orbitals, made orthogonal by Löwdin's method, and our own script averages over energy, so counts and shares are approximate.", "A shell's centre is the mean energy of the middle 80% of its filled states, over all its element's atoms, and its marks are the means around their 10% and 90% points. Its count includes its share of the bonds, so a formally empty shell has one too.", "What a shell has below the lowest energy that is counted, as in the 2s bands of N, O and F, is left out, so its count can be short.", "Energies are from the valence-band top, and states are counted down to −12 eV, or −17 for Ga 4s. A shell may have gaps between its marks, so its centre is a mean and needn't be a level. Weight in a distant band can pull a mark far out, and the centre too.", "The shares of the highest filled and the lowest empty state are means over any states that are degenerate with them. Those within 0.3 eV can differ, since a flatter band nearby can outweigh that state.", "The rest of the states lies in shells that aren't named, such as most elements' outer s, or in no orbital, as between the atoms. At the lowest empty state it is so large that the named shells are a poor description. Most metals' empty p shells aren't projected on, so their neighbours' counts and shares take in part of that weight.", "The empty d shell of Sr is projected on for the shares, and not for the counts.", "The d shell of Sr is wide enough to take in part of the neighbours' states, so its weight in the filled states can be too high.", "The remaining notes are on the crystal's structure and ground state.", "The gap in r²SCAN is typically 20 to 30% too narrow, by our tests."], "values": {"filled_shells": {"Ga 4s": {"electrons_per_atom": 0.5, "centre_eV": -5.92, "lower_mark_eV": -8.0, "upper_mark_eV": -4.1}, "Ga 4p": {"electrons_per_atom": 0.8, "centre_eV": -3.46, "lower_mark_eV": -5.1, "upper_mark_eV": -2.0}, "O 2p": {"electrons_per_atom": 5.2, "centre_eV": -1.87, "lower_mark_eV": -4.3, "upper_mark_eV": -0.7}, "Cl 3p": {"electrons_per_atom": 5.7, "centre_eV": -2.78, "lower_mark_eV": -3.8, "upper_mark_eV": -1.9}}, "shares_within_0.3_eV_of_the_valence_band_top_percent": {"O 2p": 96, "Sr 4d": 3, "the rest": 1}, "shares_within_0.3_eV_of_the_conduction_band_bottom_percent": {"Ga 4s": 40, "Ga 4p": 8, "O 2p": 8, "Cl 3p": 4, "Sr 4d": 3, "the rest": 37}, "shares_of_the_highest_filled_state_percent": {"O 2p": 97, "Sr 4d": 3, "the rest": 1}, "shares_of_the_lowest_empty_state_percent": {"Ga 4s": 38, "Ga 4p": 7, "O 2p": 5, "Cl 3p": 3, "the rest": 46}}, "structure": {"origin_choice": 2, "cell": {"a": 3.881, "c": 14.55}, "sites": [["Sr", "2c", 0.25, 0.25, 0.0938], ["Sr", "2c", 0.25, 0.25, 0.3413], ["Ga", "2c", 0.25, 0.25, 0.7968], ["O", "2c", 0.25, 0.25, 0.9254], ["O", "4f", 0.75, 0.25, 0.2283], ["Cl", "2c", 0.25, 0.25, 0.5775]], "relaxed_in": "r²SCAN", "starting_structure": "a calculated one, made by putting other elements into a structure from the Materials Project or the Crystallography Open Database and relaxing it with the learned potential PET-OMat"}, "ground_state": {"method": "r²SCAN", "program": "our DFT code", "energy_above_hull_meV_per_atom": 0, "magnetic_order": "none"}, "run_times": {"this_property": ["Our DFT code, r²SCAN single point with density of states, 2 runs (14 atoms, 147 k-points, 784-point k-mesh for the density of states): 22 to 24 s each on 16 vCPUs (Intel Xeon).", "Of these, the runs added for the analysis of the shells (methods run: r²SCAN) used 5.9 vCPU-minutes.", "Of these, the runs added for the analysis of the band edges (methods run: r²SCAN) used 6.4 vCPU-minutes.", "A calculation may also rest on runs that weren't added for it."]}}